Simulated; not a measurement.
{"formula": "KAg3S2", "space_group": "Fd-3m", "property": "electric field gradients and quadrupole couplings", "method": {"name": "r²SCAN", "program": "dft", "known_error": "In our tests on 74 crystals, 83 quadrupole couplings of various elements lay typically 10% from the measured ones, and within 25% four times in five, though small ones can be far off."}, "notes": ["The gradients are for atoms at rest. Vzz is the tensor's principal value of largest size. A coupling is the size of eQVzz/h, for the isotope's tabulated quadrupole moment Q (Stone, IAEA, INDC(NDS)-0833, 2021).", "The remaining notes are on the crystal's structure and ground state.", "r²SCAN puts Cu's and Ag's filled d levels too high, so such a compound's gap is typically 0.6 to 1.1 eV too narrow, and can close."], "values": {"sites": {"K": {"Vzz_1e21_V_per_m2": 0.084, "asymmetry": 0.0, "Vzz_axis": "along ⟨111⟩", "isotope": "39K", "quadrupole_coupling_size_MHz": 0.123, "highest_NQR_line_MHz": 0.061}, "Ag": {"Vzz_1e21_V_per_m2": -17.5, "asymmetry": 0.03}, "S": {"Vzz_1e21_V_per_m2": 2.26, "asymmetry": 0.0, "isotope": "33S", "quadrupole_coupling_size_MHz": 3.79, "highest_NQR_line_MHz": 1.89}}}, "structure": {"origin_choice": 2, "cell": {"a": 13.109}, "sites": [["K", "16c", 0, 0, 0], ["Ag", "48f", 0.4634, 0.125, 0.125], ["S", "32e", 0.2448, 0.2448, 0.2448]], "relaxed_in": "r²SCAN", "starting_structure": "a calculated one from the Materials Project"}, "ground_state": {"method": "r²SCAN", "program": "dft", "energy_above_hull_meV_per_atom": 17, "magnetic_order": "none"}, "notes_on_the_results": {"notes": ["Among the atoms of K, Vzz lies along 4 different directions."]}, "run_times": {"this_property": ["r²SCAN single point with electric field gradients (24 atoms, 4×4×4 k-mesh): 18 s on 4 vCPUs (AMD EPYC)."]}}